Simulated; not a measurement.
{"formula": "Lu5Au2Te2", "space_group": "Cmce", "property": "Bader charges", "method": {"name": "r²SCAN+rVV10, with Bader's analysis of the density", "program": "our DFT code", "known_error": "In our tests on over 100 crystals, our DFT code's and VASP's mean charges of an element differed by 0.01 e in the median, and by about 0.3 e at most, in perchlorates, where our DFT code's match a calculation with all the electrons."}, "notes": ["Sites are numbered by element in the order of the structure's list, and are given only where an element's atoms differ by 0.05 e or more.", "A Bader charge is not an oxidation state: in a salt it's usually smaller, and in an alloy it also counts how the atoms share the space.", "Our own script averages the atoms' charges, and gives any maximum of the density on a bond between two like atoms of a non-metal or metalloid to those atoms.", "Electrons between the atoms, as in an electride, count as an atom's unless the density has a maximum there.", "The values leave out spin–orbit coupling."], "structure": {"cell": {"a": 15.061, "b": 7.745, "c": 7.729}, "sites": [["Lu", "4a", 0, 0, 0], ["Lu", "16g", 0.1215, 0.1614, 0.3399], ["Au", "8f", 0, 0.1373, 0.6352], ["Te", "8d", 0.208, 0, 0]], "relaxed_in": "r²SCAN+rVV10", "starting_structure": "a measured one from the Crystallography Open Database"}, "values": {"mean_charges_e": {"Lu": 1.61, "Au": -2.52, "Te": -1.51}, "charges_of_unlike_sites_e": {"Lu1": 1.55, "Lu2": 1.63}, "mean_basin_volumes_Å3": {"Lu": 16.2, "Au": 32.8, "Te": 39.5}}, "ground_state": {"method": "r²SCAN+rVV10", "program": "our DFT code", "energy_above_hull_meV_per_atom": 0, "magnetic_order": "none"}, "run_times": {"this_property": ["Our DFT code, r²SCAN+rVV10 single point with Bader charges (18 atoms, 200 k-points): 55 s on 16 vCPUs (AMD EPYC)."]}}